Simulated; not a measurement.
{"property": "core-level binding energies and their shifts (XPS)", "surface": "aminated monoclinic HfO₂(001), with 3.8 bridging NH₂ and 3.8 bridging OH per nm²", "species": "What this step leaves on the surface.", "step": "First ligand exchange, on aminated monoclinic HfO₂(001), with 3.8 bridging NH₂ and 3.8 bridging OH per nm²: HfCl₄ binds at N–H and loses Cl as HCl", "equation": "N–H* + HfCl₄ → N–HfCl₃* + HCl", "notation": "A star marks what is bound to the surface.", "molecules": ["HfCl₄, hafnium tetrachloride", "HCl, hydrogen chloride"], "structure_from": "r²SCAN+rVV10 in our DFT code relaxed it, after a search with a learned potential. In that functional the step's energy is -0.97 eV, where a negative one is downhill. That doesn't show that the step occurs, and the product may have lower forms.", "series": ["Core levels after a step on several surfaces: HfCl₄ binds at X–H and loses Cl as HCl, changing the surface", "Core levels after a step on aminated monoclinic HfO₂(001), with 3.8 bridging NH₂ and 3.8 bridging OH per nm²: MCl₄ binds at N–H and loses Cl as HCl, changing the central atom M", "Core levels after a step on aminated monoclinic HfO₂(001), with 3.8 bridging NH₂ and 3.8 bridging OH per nm²: HfL₄ binds at N–H and loses L as HL, changing the ligand L"], "slab": "The slab was cut from the bulk crystal, with 4 trilayers, of which the lowest is held. NH₃ was split on it, at places that were sought with the learned potential PET-MAD and ranked in r²SCAN+rVV10. Its back has the same ending, which is held too. Here its cell has 8 N, 64 O, 33 Hf, 23 H and 3 Cl in all, on 1.06 nm², which makes 0.95 of the added species per nm². The clean face is metastable, as a rearranged form of a slab of 128 atoms lies about 0.5 eV lower in r²SCAN+rVV10.", "definition": "A binding energy is the energy that takes one electron out of that atom's core shell, with the other electrons relaxed and the nuclei held, as in the main line of an X-ray photoelectron spectrum (XPS). It counts from the clean face's vacuum level, with the substrate's own lines held where they are on the clean face, as spectra are aligned in practice. A measured spectrum counts from the sample's Fermi level, and so lies several eV lower, so it's the distances between the lines here, the substrate's included, that compare with one. A shift is this line less the other, so that a positive one is a higher binding energy. Its initial-state part is the change in the depth of the shell's Kohn–Sham level without a hole, and its final-state part is the rest, which is negative where the hole is better screened. Satellites, multiplets and vibrations are left out.", "method": "Plane-wave PAW DFT in VASP 6.6.1, in r²SCAN, HSE06 and PBEsol, all on that one structure, with a cutoff of 450 eV, real-space projectors, Gaussian smearing of 0.05 eV, the Γ point, and the Coulomb kernel cut off across the vacuum. The PAW files are N_GW, O, Hf_sv_GW, H and Cl_GW. Each energy is the difference of two self-consistent total energies, with and without the hole (ΔSCF). The hole is spherical and has no spin, and the rest of the core is frozen. The runs have no spin. The electron leaves the slab. Our own classical correction turns the thin slab, with a hole in every cell, into a thick solid with one hole. It treats the hole as a charge in a layered dielectric (after Komsa and Pasquarello, Phys. Rev. Lett. 110, 095505, 2013), whose permittivity is the slab's own answer to a field in r²SCAN. With a hole the bands' fillings are held, with few or no empty bands, so VASP's warnings of too few bands and of their order are expected. The energy is minimised until a step gains under 3 meV, or for at most 16 steps (twice, if those still gain over 30), in PBEsol from the ground state's orbitals, and then in each other functional from the last one's. That aims at the state which grows out of the ground state, though where the hole pulls an empty level down, electrons can drift into it. Charges are Bader's, from critic2, and count the hole's own. They're only a rough guide to a shift, since a hole makes its atom's basin swell, and the border between two atoms of one element moves easily. So a species' gain of Bader electrons overstates what the hole draws from the slab, most of all where its atom is bonded to the surface. A bond here is a distance within about 0.4 Å of the sum of two covalent radii.", "scale": "The calculation gives only differences, so each functional is made to match one measured line of each element, which no shift depends on: Hf 4f7/2 at 14.2 eV from the Fermi level in hafnium (as given by the X-Ray Data Booklet), with HSE06 made to match r²SCAN on HfCl4 gas instead; Cl 2p3/2 at 207.39 eV in HCl gas (as given by Beach, 1985); O 1s at 539.9 eV in H2O gas (as given by Ozaki et al., 2016); N 1s at 405.52 eV in NH3 gas (as given by Jana and Herbert, 2023). ", "known_errors": "Our lab check was on OH, water and small molecules on oxides, half of them on TiO₂. r²SCAN missed 14 measured shifts between two lines of one element in one sample by 0.30 eV on average, or 11% of their mean size (HSE06 by 0.31 eV and PBEsol by 0.29 eV), and by 1.1 at most, and had the right sign in 14 of the 14 of 0.2 eV or more. It missed 4 distances between lines of unlike elements by 0.34 eV on average, or 0.16% (HSE06 by 0.26 eV and PBEsol by 0.53 eV), and by 0.5 at most. That met our own marks. It had no case like this one, with such a species on this sort of substrate, so these values' errors may be larger. A transition metal's own line in a compound is less sure: r²SCAN missed 6 measured shifts of Ti, Cr, Fe and Co between gases by 0.45 eV on average, or 18% (HSE06 by 0.30 eV). The scale of Hf is set in a metallic crystal, and carries over to other materials less well. On such scales r²SCAN's binding energies of gases were off from measurements by -0.1 to +0.1 eV for Sn, -1.2 to -0.3 eV for Ti, -1.1 to -0.3 eV for Cr, +0.3 to +0.4 eV for Fe and +0.2 to +0.9 eV for Co (at most 0.3%), and no other element was tested. A distance between such a line and another element's has that error too, and shifts between like compounds should be surer. On the molecules by which we chose the PAW files, r²SCAN's shifts differed on average from those of all-electron PySCF, whose whole core relaxes, by 0.04 eV for Hf (2%; 3 molecules; 0.25 eV in the final-state part alone), 0.09 eV for Cl (3%; 7 molecules; 0.03 eV in the final-state part alone), 0.03 eV for O (2%; 8 molecules; 0.05 eV in the final-state part alone) and 0.04 eV for N (1%; 8 molecules; 0.02 eV in the final-state part alone). In tests on a few insulators and semiconductors, a line moved by 0.03 eV on average and 0.16 at most with the holes twice as far apart, at the same coverage (21 holes, in PBEsol); by 0.03 eV on average and 0.10 at most with a thicker slab (9 holes, in PBEsol); by 0.01 eV on average and 0.08 at most with a finer k-mesh (15 holes, in PBEsol); by 0.03 eV on average and 0.13 at most with a cutoff of 600 eV and exact projectors (9 holes, in r²SCAN). Between our thin slabs of one compound, the distance of the substrate's own lines from each other varies by up to about 0.4 eV (0.7 in SrTiO₃). No shift of a surface species from a free molecule was checked against measurements, and such a one also has the error of the face's vacuum level. The lines are for this coverage, and include the field of the species in the other cells. In three PBEsol tests outside metals, a quarter of the coverage moved a line by 0.14 to 0.37 eV, or 14 to 27% of the species' change to the vacuum level. A line also depends on its structure: bonds 0.02 Å shorter moved one molecule's Hf 4f by 0.22 eV.", "doubts_on_the_structure": ["Each line's atom is described by its bonds in the structure that was used."], "substrate": {"about": "Its own lines are of a hole on one atom near the clean slab's middle, which is only 5 Å under its outermost atoms, moved by their initial-state shifts to the mean of that element's atoms there.", "binding_energy_eV": {"Hf 4f7/2": {"r²SCAN": 20.8, "HSE06": 20.77, "PBEsol": 20.41}, "O 1s": {"r²SCAN": 534.71, "HSE06": 534.7, "PBEsol": 534.81}}, "standard_deviation_of_those_atoms'_levels_in_r²SCAN_eV": {"Hf": 0.02, "O": 0.16}, "electronic_permittivity_in_the_slab's_middle_in_r²SCAN": 4.3, "change_of_the_vacuum_level_from_the_clean_face's_in_r²SCAN_eV": 1.44}, "lines": [{"line": "Hf 4f7/2", "atom": "Hf1", "which_is": "Hf in Cl3Hf, bonded to 3 Cl, and to N and 2 O of the surface", "atoms_like_it_with_itself": 1, "bond_lengths_ang": {"Cl": [2.35, 2.41, 2.51], "surface N": [2.06], "surface O": [2.1, 2.35]}, "height_over_the_clean_face's_outermost_heavy_atom_ang": 1.1, "binding_energy_eV": {"r²SCAN": 20.96, "HSE06": 20.95, "PBEsol": 20.56}, "shifts": [{"from": "the substrate's own line", "eV": {"r²SCAN": 0.16, "HSE06": 0.18, "PBEsol": 0.15}, "initial-state_part_in_r²SCAN_eV": 0.06, "final-state_part_in_r²SCAN_eV": 0.1}, {"from": "free HfCl4's Hf bonded to 4 Cl", "eV": {"r²SCAN": -3.31, "HSE06": -3.32, "PBEsol": -3.33}, "initial-state_part_in_r²SCAN_eV": -2.09, "final-state_part_in_r²SCAN_eV": -1.22}], "in_r²SCAN": {"bader_charge_without_and_with_the_hole_e": [2.46, 2.5], "species'_gain_of_bader_electrons_with_the_hole": 0.45, "correction_for_the_hole's_images_already_included_eV": 3.38}}, {"line": "Cl 2p3/2", "atom": "Cl2", "which_is": "Cl in Cl3Hf, bonded to Hf, and to Hf of the surface", "atoms_like_it_with_itself": 1, "bond_lengths_ang": {"Hf": [2.51], "surface Hf": [2.78]}, "hydrogen_bonds": ["accepted from N, 2.37 Å from the H"], "height_over_the_clean_face's_outermost_heavy_atom_ang": 1.2, "binding_energy_eV": {"r²SCAN": 203.14, "HSE06": 203.14, "PBEsol": 203.14}, "shifts": [{"from": "free HfCl4's Cl bonded to Hf", "eV": {"r²SCAN": -2.99, "HSE06": -3.0, "PBEsol": -3.0}, "initial-state_part_in_r²SCAN_eV": -1.73, "final-state_part_in_r²SCAN_eV": -1.26}], "in_r²SCAN": {"bader_charge_without_and_with_the_hole_e": [-0.69, 0.03], "species'_gain_of_bader_electrons_with_the_hole": 0.23, "correction_for_the_hole's_images_already_included_eV": 3.34}}, {"line": "Cl 2p3/2", "atom": "Cl3", "which_is": "Cl in Cl3Hf, bonded to Hf", "atoms_like_it_with_itself": 2, "bond_lengths_ang": {"Hf": [2.41]}, "hydrogen_bonds": ["accepted from N, 2.57 Å from the H"], "height_over_the_clean_face's_outermost_heavy_atom_ang": 1.9, "binding_energy_eV": {"r²SCAN": 202.71, "HSE06": 202.71, "PBEsol": 202.73}, "shifts": [{"from": "free HfCl4's Cl bonded to Hf", "eV": {"r²SCAN": -3.41, "HSE06": -3.44, "PBEsol": -3.4}, "initial-state_part_in_r²SCAN_eV": -2.27, "final-state_part_in_r²SCAN_eV": -1.14}], "in_r²SCAN": {"bader_charge_without_and_with_the_hole_e": [-0.67, 0.07], "species'_gain_of_bader_electrons_with_the_hole": 0.2, "range_of_the_like_atoms'_initial-state_shifts_from_this_one_eV": [0.0, 0.27], "correction_for_the_hole's_images_already_included_eV": 3.48}}, {"line": "O 1s", "atom": "O4", "which_is": "surface O bonded to H and 2 Hf, and to Hf of the species", "atoms_like_it_with_itself": 1, "bond_lengths_ang": {"H": [0.97], "Hf": [2.23, 2.24], "species Hf": [2.35]}, "hydrogen_bonds": ["donated to O, 2.07 Å from the H"], "height_over_the_clean_face's_outermost_heavy_atom_ang": -0.9, "binding_energy_eV": {"r²SCAN": 536.44, "HSE06": 536.43, "PBEsol": 536.36}, "shifts": [{"from": "the substrate's own line", "eV": {"r²SCAN": 1.73, "HSE06": 1.74, "PBEsol": 1.55}, "initial-state_part_in_r²SCAN_eV": 0.97, "final-state_part_in_r²SCAN_eV": 0.76}], "in_r²SCAN": {"bader_charge_without_and_with_the_hole_e": [-1.33, -0.88], "correction_for_the_hole's_images_already_included_eV": 3.15}}, {"line": "N 1s", "atom": "N5", "which_is": "surface N bonded to H and 2 Hf, and to Hf of the species", "atoms_like_it_with_itself": 1, "bond_lengths_ang": {"H": [1.02], "Hf": [2.16, 2.27], "species Hf": [2.06]}, "height_over_the_clean_face's_outermost_heavy_atom_ang": -0.1, "binding_energy_eV": {"r²SCAN": 400.87, "HSE06": 400.98, "PBEsol": 401.02}, "in_r²SCAN": {"bader_charge_without_and_with_the_hole_e": [-1.55, -1.33], "correction_for_the_hole's_images_already_included_eV": 3.22}}, {"line": "Hf 4f7/2", "atom": "Hf6", "which_is": "surface Hf bonded to 5 O and N, and to Cl of the species", "atoms_like_it_with_itself": 1, "bond_lengths_ang": {"O": [1.96, 2.09, 2.11, 2.21, 2.23], "N": [2.18], "species Cl": [2.78]}, "height_over_the_clean_face's_outermost_heavy_atom_ang": -1.2, "binding_energy_eV": {"r²SCAN": 20.59, "HSE06": 20.55, "PBEsol": 20.2}, "shifts": [{"from": "the substrate's own line", "eV": {"r²SCAN": -0.21, "HSE06": -0.22, "PBEsol": -0.21}, "initial-state_part_in_r²SCAN_eV": -0.3, "final-state_part_in_r²SCAN_eV": 0.09}], "in_r²SCAN": {"bader_charge_without_and_with_the_hole_e": [2.57, 2.69], "correction_for_the_hole's_images_already_included_eV": 3.09}}, {"line": "O 1s", "atom": "O7", "which_is": "surface O bonded to 2 Hf, and to Hf of the species", "atoms_like_it_with_itself": 1, "bond_lengths_ang": {"Hf": [2.06, 2.11], "species Hf": [2.1]}, "height_over_the_clean_face's_outermost_heavy_atom_ang": -0.4, "binding_energy_eV": {"r²SCAN": 534.78, "HSE06": 534.79, "PBEsol": 534.9}, "shifts": [{"from": "the substrate's own line", "eV": {"r²SCAN": 0.07, "HSE06": 0.1, "PBEsol": 0.09}, "initial-state_part_in_r²SCAN_eV": -0.01, "final-state_part_in_r²SCAN_eV": 0.08}], "in_r²SCAN": {"bader_charge_without_and_with_the_hole_e": [-1.3, -0.8], "correction_for_the_hole's_images_already_included_eV": 3.17}}], "agreement_of_the_functionals": {"shifts_whose_sign_they_agree_on": 6, "shifts_whose_sign_they_disagree_on": 0, "other_shifts_within_0.1_eV_of_zero_in_one_or_more": 1, "their_mean_span": "0.04 eV, or 3% of the shifts' mean size"}, "clean_face's_top_atoms'_binding_energies_in_r²SCAN_eV": ["N bonded to 2 H and 2 Hf, 0.0 Å deep: 402.16", "Hf bonded to 5 O and N, 1.3 Å deep: 20.60", "O bonded to H and 2 Hf, 0.9 Å deep: 535.74", "Hf bonded to 6 O and N, 1.6 Å deep: 20.81", "O bonded to 2 Hf, 0.4 Å deep: 534.07", "O bonded to 3 Hf, 1.8 Å deep: 534.58", "O bonded to 4 Hf, 2.9 Å deep: 535.05"], "structure": {"about": "In Å, with z along the outward normal. The atoms with lines are numbered, and the rest of the species and the slab's nearest atoms follow.", "cell_ang": [[10.179, 0.0, 0.0], [0.0, 10.368, 0.0], [0.0, 0.0, 25.0]], "atoms": ["Hf1 0.00 0.00 0.00", "Cl2 -2.08 1.40 0.17", "Cl3 -1.10 -1.95 0.89", "O4 -1.12 -0.53 -2.00", "N5 1.30 -1.13 -1.12", "Hf6 -3.08 0.49 -2.26", "O7 0.66 1.37 -1.45", "Cl 1.36 0.79 1.74", "H -0.70 0.22 -2.45", "H 1.88 -1.81 -0.63", "O -4.63 1.43 -1.50", "Hf 2.15 0.35 -2.44", "O -1.73 1.95 -2.92", "O -3.54 -1.00 -3.68", "Hf 0.03 2.98 -2.66", "N -3.81 -1.18 -1.05", "O -4.04 1.51 -3.98", "Hf 0.09 -2.29 -2.66", "H -3.07 3.33 -0.77", "H 2.03 3.30 -0.77", "O 1.03 1.46 -3.99", "H -3.10 -1.83 -0.72", "H 4.56 0.21 -1.66", "O 1.57 -1.05 -3.78", "N 1.34 3.97 -1.09", "O 0.72 -3.79 -1.49", "H -4.31 -0.89 -0.22", "O -0.74 -1.50 -4.58", "O 3.96 -0.54 -1.98", "O -1.74 -3.19 -2.87", "O 3.26 2.04 -2.89", "H 0.85 4.28 -0.26"]}, "run_times": ["the ground state of a slab in VASP, in PBEsol and then r²SCAN and then HSE06, with its answer to a field (131 atoms): 1,800 s on 16 vCPUs (AMD EPYC).", "a core hole of a slab in VASP, in PBEsol and then r²SCAN and then HSE06, 7 runs (131 atoms): 1,125 to 1,965 s each on 16 vCPUs (AMD EPYC, Intel Xeon)."]}